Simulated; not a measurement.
{"formula": "PdAs2F8", "space_group": "C2/m", "property": "relaxed structure and formation energy", "method": {"name": "r²SCAN+rVV10", "program": "dft", "known_error": "On crystals of molecules or chains in our tests, it missed measured formation enthalpies by 0.07 eV per atom and volumes by 3% on average; but in 131 F-rich crystals, r²SCAN+rVV10, mostly without a U, made every volume smaller than the measured one, by 6% on average. Its competing phases and elements may have used any of our builds. Put on one zero, their energies agreed within 0.13 meV per atom in nine of ten, but about one magnetic run in fifty ended in another state."}, "notes": ["The hull is built from a list of measured and predicted phases of these elements, in the same method. Most of those were relaxed by a learned potential and then loosely by DFT, which in a few left the potential's cell as it was.", "In our tests the cohesive energies of 22 transition metals missed by 0.4 eV per atom on average, and a compound carries its elements' errors in proportion.", "A label such as F1 counts that element's sites, in the structure's order.", "The formation energy is relative to fcc Pd (ferromagnetic in r²SCAN+rVV10, unlike the real metal; the moments lower that metal by about 10 meV per Pd atom), grey As and F₂ molecules.", "Our list of phases has no other structure of this formula, so none was compared."], "caution": "Some of these results are doubtful; see the notes after them.", "structure": {"cell": {"a": 11.231, "b": 6.665, "c": 5.179, "beta": 120.99}, "sites": [["Pd", "2a", 0, 0, 0], ["As", "4i", 0.3305, 0, 0.9339], ["F", "4i", 0.1642, 0, 0.6233], ["F", "4i", 0.4036, 0, 0.7044], ["F", "8j", 0.1516, 0.1974, 0.0901]], "relaxed_in": "r²SCAN+rVV10", "before_relaxation": {"source": "a calculated one from the Alexandria database", "space_group": "C2/m", "cell": {"a": 12.046, "b": 6.794, "c": 4.758, "beta": 108.08}, "sites": [["Pd", "2a", 0, 0, 0], ["As", "4i", 0.3463, 0, 0.9399], ["F", "4i", 0.2241, 0, 0.6198], ["F", "4i", 0.4416, 0, 0.7144], ["F", "8j", 0.13, 0.1997, 0.0475]]}}, "values": {"formation_energy_eV_per_atom": -1.951, "energy_above_hull_meV_per_atom": 132, "cohesive_energy_eV_per_atom": 3.56, "band_gap_eV": 0.95, "gap_is_direct": true, "least_direct_gap_eV": 0.95, "density_g_per_cm3": 4.08, "volume_Å3_per_atom": 15.11, "magnetic_order": "none", "dimensions_of_bonding": 1, "is_polar": false, "nearest_neighbours_Å": {"As–F": 1.73, "Pd–F": 2.01}, "neighbours": {"Pd": "6 F (4 at 2.01 and 2 at 2.77 Å) [PdF₄ square, angles 82 to 98°; 2 more F at 3.30 Å]", "As": "4 F (1 at 1.73, 1 at 1.76 and 2 at 2.04 Å, the nearest two 92° apart)", "F1": "1 As at 1.73 Å and 1 Pd at 2.77 Å (As–F–Pd 147°)", "F2": "1 As at 1.76 Å", "F3": "1 Pd at 2.01 Å and 1 As at 2.04 Å (Pd–F–As 137°)"}, "lowest_mixture_of_other_formulas": [{"formula": "AsF3", "space_group": "Pna2_1", "share_of_atoms": 0.485, "formation_energy_eV_per_atom": -2.296, "structure_is_from": "the Materials Project"}, {"formula": "Pd(AsF6)2", "space_group": "P-1", "share_of_atoms": 0.455, "formation_energy_eV_per_atom": -2.136, "structure_is_from": "our own calculations"}, {"formula": "Pd", "share_of_atoms": 0.061}], "energy_above_that_mixture_meV_per_atom": 132}, "notes_on_the_results": {"notes": ["DFT reaches this structure both by itself and after a learned potential has taken the relaxation's first steps. No distortion of lower symmetry was looked for, except any that an order of spins or orbitals brings, so the crystal may be unstable against one.", "The crystal's relaxation moved far from the starting structure.", "Through its 6 F, Pd shares corners with 6 As. Through its 4 F, As shares corners with 3 Pd.", "The strongest bonds, judged by their lengths, form chains, and the shortest contact between those is Pd–F at 2.77 Å.", "No moments survive from a start with parallel spins.", "The band gap is direct, at the zone-boundary point k = (0, 0, 0.5). Here k is in the reciprocal axes of the conventional cell.", "In our tests on compounds of Rh, Ir, Pd, Pt or Au with oxygen or a halogen, so narrow a gap in r²SCAN+rVV10 was typically 45 to 65% narrower than HSE06's, which may itself be too wide."]}, "run_times": {"relaxation_and_ground_state": ["The learned potential PET-MAD, first guess at the structure, which DFT may not use (11 atoms): 10 s on 4 vCPUs (AMD EPYC).", "r²SCAN+rVV10 single point, 2 runs (11 atoms, spin-polarised): 17 s (60 k-points) and 17 s (48 k-points) on 4 vCPUs (AMD EPYC).", "r²SCAN+rVV10 single point, 2 runs (11 atoms, 256 k-points): 7 s each on 16 vCPUs (AMD EPYC).", "r²SCAN+rVV10 relaxation, 4 runs (11 atoms): from 8 s (252 k-points, 2 steps) to 19 s (126 k-points, 12 steps) on 16 vCPUs, summing to 49 s.", "r²SCAN+rVV10 single point with band energies (11 atoms, 144 k-points, bands at 223 k-points): 12 s on 16 vCPUs (AMD EPYC).", "r²SCAN+rVV10 single point with band energies, 2 runs (11 atoms, 144 k-points): 12 s (bands at 11 k-points) and 17 s (bands at 28 k-points) on 4 vCPUs (AMD EPYC).", "Together these used 25 vCPU-minutes."]}}